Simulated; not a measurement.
{"material": "amorphous SiO₂/largely crystalline HfO₂ with an oxide layer of 50% Cs and 50% Nb", "family": "dipole layers between amorphous silica and largely crystalline hafnia", "design": {"dopant": "Cs", "codopant": "Nb", "share": 50}, "added_cations_1e14_per_cm2": {"Cs": 3.63, "Nb": 3.63}, "method": "Learned potentials made this structure. NEP89 quenched the two films, and PET-MAD relaxed them, and then, with every mass set to 25 u, melted the middle of the stack at 5000 K, held it at 3200 K for 4.5 ps, cooled it to 1400 K in 9 ps and then to 100 K, and relaxed it. r²SCAN at 500 eV (PAW, Γ point, dipole correction) then relaxed it for up to 12 steps, towards 0.12 eV/Å. Atoms tagged 0 stayed where the potentials put them, and those tagged 2 moved as one body. The undoped stacks' and crystalline oxides' values were calculated beforehand in the DFT code, with the same PAW files. A threshold shift is the vacuum step of a blank, which is the same stack with a layer of HfO₂, less this stack's.", "check_against_measurements": "This method missed its check: for six elements, differences between mean shifts were 0.32 V off, where 0.25 was allowed and predicting no change gives 0.44. That supports a large change's direction, and not its size. The other quantities are unchecked. No measured shift was compared for Cs. No measured shift was compared for Nb.", "limits": "There is no silicon channel, gate metal or fixed charge, and the layer was put at the interface by hand. The potentials have no explicit long-range electrostatics. PET-MAD's energies favour large dipoles more than r²SCAN's do, so it probably exaggerates differences between layers. The slab's free faces can set its gap. The melt's height is fixed by an assumed volume for each oxide, which the added thickness mostly repeats.", "note": "This is one small glass. Its step scatters from glass to glass by 0.6 to 1.2 V, depending on the layer, so only the mean of many is a prediction. A state's shares are as the DFT code divides it among the atoms, and another division would give other shares.", "zero_of_the_shifts": "The blank only adds HfO₂ to HfO₂, which should shift nothing, yet its vacuum step lies 0.26 ± 0.05 V from that of the stack with no layer, for an unknown cause. So the zero of these shifts is unsure by about that much, and those from the blank were mostly more negative than the measured ones.", "threshold_shift_of_all_cells_V": {"mean": -1.12, "standard_error": 0.103, "cells": 126, "mean_from_the_stack_with_no_layer": -0.86}, "r2SCAN": {"vacuum_step_hafnia_less_silica_eV": 2.702, "slab_gap_eV": 1.504, "highest_filled_state_shares": {"O": 0.94, "Si": 0.0, "Hf": 0.06, "Nb": 0.0, "Cs": 0.0}, "lowest_empty_state_shares": {"O": 0.68, "Si": 0.31, "Hf": 0.0, "Nb": 0.0, "Cs": 0.02}, "threshold_shift_V": -4.295, "largest_force_left_eV_per_angstrom": 0.044, "dopants": {"Cs": {"effective_coordination_number": 6.9, "oxygen_bond_angstrom": 3.087, "share_of_its_oxygens_on_Si": 0.5, "share_of_its_oxygens_on_Hf": 0.43}, "Nb": {"effective_coordination_number": 4.89, "oxygen_bond_angstrom": 1.953, "share_of_its_oxygens_on_Si": 0.0, "share_of_its_oxygens_on_Hf": 0.9}}, "Si_O_Si_bridges": 47, "oxygens_on_one_Si": 2, "O_O_bonds": 0}, "structure_from_the_learned_potentials": {"cell_angstrom": [10.5, 10.5, 30.0], "elements": "O O O Si O O Si O O Si Si Si O O Si Si O Si O Si O Si Si Si O O Si O Si O O O Si Si O O Si O O Si O O Si O O O O O O O O O O Si O Si Si O O Si O O O O O O O O Si O O O O O O O Hf Hf Hf Hf Hf Hf O Hf O Hf O O O O Hf O Hf O O O Hf O O Hf O O O O O O Hf Hf O O O O Hf Hf O O O O O O O O O O Hf O O O O O Hf Hf Hf Hf O Hf O Hf O O O O O Hf Nb O Cs Cs Nb Nb O O O Nb O O O O Cs O Cs O O O", "tags": "10010000100000111011110111110010001010000100001011110011000110000111010121122221211111121222112222112211111121212121211121222121221122221212122111111111111111111111", "positions_angstrom": [[1.474, 10.332, 12.625], [1.394, 6.51, 7.377], [8.62, 4.161, 5.12], [0.436, 6.623, 11.025], [8.257, 10.079, 8.659], [5.277, 7.773, 5.592], [3.845, 8.242, 6.159], [9.301, 0.424, 6.558], [5.06, 8.377, 10.078], [4.896, 7.31, 8.87], [1.675, 0.043, 8.745], [8.517, 4.153, 8.248], [9.757, 8.275, 7.291], [2.667, 0.768, 7.708], [8.434, 9.988, 10.327], [7.061, 2.283, 10.995], [5.72, 2.384, 11.93], [6.628, 7.547, 6.445], [4.216, 5.989, 9.582], [2.729, 0.251, 11.75], [4.052, 2.292, 9.877], [7.432, 7.609, 12.176], [4.367, 3.67, 6.162], [4.703, 8.374, 11.67], [9.96, 10.054, 10.919], [9.86, 5.517, 11.555], [8.362, 5.012, 11.151], [0.592, 7.919, 11.946], [2.022, 5.938, 5.994], [6.277, 7.185, 8.012], [7.885, 8.574, 10.912], [3.202, 4.806, 6.028], [3.911, 0.792, 6.698], [8.727, 9.536, 7.209], [6.537, 2.609, 9.467], [3.847, 7.892, 7.763], [0.116, 9.454, 12.333], [3.892, 2.138, 5.74], [4.679, 3.568, 7.752], [0.535, 7.675, 8.098], [0.061, 2.708, 6.288], [8.061, 3.451, 11.534], [7.195, 4.681, 5.79], [7.486, 8.92, 6.378], [1.434, 8.998, 8.341], [0.747, 5.16, 5.278], [9.829, 9.602, 13.673], [3.81, 9.864, 5.917], [0.053, 7.052, 9.506], [7.662, 0.791, 10.953], [5.985, 8.222, 12.602], [3.146, 1.772, 12.192], [7.202, 4.192, 7.328], [10.064, 4.243, 5.939], [7.223, 6.074, 11.579], [3.469, 5.787, 11.04], [5.148, 2.332, 8.68], [7.341, 6.294, 5.729], [0.371, 0.977, 8.544], [4.22, 2.728, 11.447], [2.305, 0.18, 10.198], [2.702, 7.331, 5.405], [9.688, 4.899, 7.391], [8.979, 2.593, 8.364], [5.714, 4.137, 5.312], [1.852, 5.803, 10.911], [3.859, 4.306, 11.591], [8.338, 5.01, 9.544], [9.943, 1.676, 7.413], [3.818, 7.038, 11.984], [5.21, 1.019, 7.694], [3.961, 9.749, 12.043], [9.974, 0.849, 24.88], [1.274, 4.684, 19.221], [3.098, 7.068, 20.157], [1.224, 3.242, 22.864], [2.977, 4.659, 23.346], [1.224, 1.996, 24.452], [8.23, 7.241, 24.455], [9.952, 5.728, 19.587], [6.476, 4.66, 23.345], [8.303, 3.116, 20.796], [8.365, 7.442, 13.417], [8.145, 8.202, 20.783], [6.418, 7.13, 21.132], [1.186, 8.313, 20.542], [10.031, 7.173, 21.016], [8.236, 8.49, 22.873], [0.703, 7.147, 18.694], [1.226, 5.77, 23.065], [9.977, 9.905, 23.358], [1.228, 8.491, 22.872], [1.272, 3.204, 20.661], [8.125, 6.701, 19.371], [9.98, 8.537, 24.835], [2.976, 8.539, 24.828], [8.226, 1.994, 24.45], [2.974, 3.292, 24.821], [3.337, 0.455, 17.816], [8.95, 8.361, 15.132], [9.975, 3.29, 24.826], [4.725, 0.521, 23.062], [9.349, 5.653, 17.486], [6.622, 0.65, 17.36], [10.082, 1.959, 20.948], [4.879, 1.294, 19.825], [4.838, 8.157, 20.763], [7.211, 6.139, 17.689], [4.727, 5.774, 23.057], [1.267, 1.761, 19.11], [6.473, 3.29, 24.816], [6.469, 9.678, 21.246], [2.974, 9.907, 23.354], [9.842, 0.531, 19.56], [2.98, 6.096, 24.874], [2.832, 1.9, 21.011], [8.228, 0.517, 23.066], [9.994, 4.468, 21.253], [5.217, 8.997, 19.036], [2.974, 9.57, 21.036], [2.975, 0.851, 24.877], [4.074, 3.856, 18.954], [1.223, 0.519, 23.067], [4.723, 3.247, 22.862], [6.475, 9.908, 23.354], [9.342, 1.698, 17.814], [6.477, 6.097, 24.873], [0.149, 7.307, 15.518], [8.231, 3.242, 22.864], [8.228, 5.77, 23.062], [0.714, 6.074, 16.871], [6.421, 0.078, 19.314], [4.724, 1.997, 24.446], [4.729, 7.243, 24.452], [9.976, 6.095, 24.878], [9.977, 4.657, 23.35], [7.502, 7.45, 16.315], [1.227, 7.242, 24.456], [7.799, 1.414, 20.034], [6.478, 8.539, 24.826], [3.022, 4.434, 21.236], [4.727, 8.496, 22.87], [6.473, 0.85, 24.874], [4.566, 3.066, 20.77], [8.126, 0.589, 16.237], [5.18, 6.188, 18.34], [4.844, 2.833, 16.381], [4.776, 8.772, 16.099], [3.434, 5.61, 18.851], [9.086, 3.508, 17.066], [9.506, 9.849, 16.501], [2.751, 5.865, 17.139], [7.31, 4.311, 16.855], [2.743, 0.546, 19.491], [8.514, 2.327, 15.539], [1.11, 9.814, 19.23], [7.443, 9.976, 14.953], [8.835, 3.932, 19.054], [1.658, 3.735, 8.939], [10.007, 9.676, 21.209], [1.267, 1.044, 15.744], [0.256, 4.029, 16.343], [6.435, 3.919, 21.111], [8.301, 9.544, 19.238]]}, "structure_after_r2SCAN": {"cell_angstrom": [10.5, 10.5, 30.0], "elements": "O O O Si O O Si O O Si Si Si O O Si Si O Si O Si O Si Si Si O O Si O Si O O O Si Si O O Si O O Si O O Si O O O O O O O O O O Si O Si Si O O Si O O O O O O O O Si O O O O O O O Hf Hf Hf Hf Hf Hf O Hf O Hf O O O O Hf O Hf O O O Hf O O Hf O O O O O O Hf Hf O O O O Hf Hf O O O O O O O O O O Hf O O O O O Hf Hf Hf Hf O Hf O Hf O O O O O Hf Nb O Cs Cs Nb Nb O O O Nb O O O O Cs O Cs O O O", "tags": "10010000100000111011110111110010001010000100001011110011000110000111010121122221211111121222112222112211111121212121211121222121221122221212122111111111111111111111", "positions_angstrom": [[1.436, 10.336, 12.598], [1.394, 6.51, 7.377], [8.62, 4.161, 5.12], [0.434, 6.658, 11.041], [8.257, 10.079, 8.659], [5.277, 7.773, 5.592], [3.845, 8.242, 6.159], [9.301, 0.424, 6.558], [5.044, 8.391, 10.059], [4.896, 7.31, 8.87], [1.675, 0.043, 8.745], [8.517, 4.153, 8.248], [9.757, 8.275, 7.291], [2.667, 0.768, 7.708], [8.462, 9.99, 10.319], [7.075, 2.279, 10.997], [5.721, 2.383, 11.907], [6.628, 7.547, 6.445], [4.222, 5.987, 9.574], [2.709, 0.243, 11.758], [4.047, 2.296, 9.864], [7.481, 7.655, 12.212], [4.367, 3.67, 6.162], [4.73, 8.389, 11.669], [10.037, 10.054, 10.733], [9.88, 5.512, 11.523], [8.362, 5.036, 11.161], [0.545, 7.965, 11.936], [2.022, 5.938, 5.994], [6.277, 7.185, 8.012], [7.939, 8.572, 10.892], [3.202, 4.806, 6.028], [3.911, 0.792, 6.698], [8.727, 9.536, 7.209], [6.54, 2.604, 9.459], [3.847, 7.892, 7.763], [0.057, 9.522, 12.242], [3.892, 2.138, 5.74], [4.679, 3.568, 7.752], [0.535, 7.675, 8.098], [0.061, 2.708, 6.288], [8.068, 3.463, 11.507], [7.195, 4.681, 5.79], [7.486, 8.92, 6.378], [1.434, 8.998, 8.341], [0.747, 5.16, 5.278], [9.529, 9.855, 13.346], [3.81, 9.864, 5.917], [0.061, 7.043, 9.497], [7.697, 0.801, 10.932], [6.03, 8.306, 12.561], [3.143, 1.768, 12.178], [7.202, 4.192, 7.328], [10.064, 4.243, 5.939], [7.253, 6.116, 11.587], [3.489, 5.801, 11.049], [5.148, 2.332, 8.68], [7.341, 6.294, 5.729], [0.371, 0.977, 8.544], [4.22, 2.72, 11.441], [2.321, 0.193, 10.186], [2.702, 7.331, 5.405], [9.688, 4.899, 7.391], [8.979, 2.593, 8.364], [5.714, 4.137, 5.312], [1.875, 5.877, 10.926], [3.838, 4.297, 11.571], [8.331, 5.01, 9.54], [9.943, 1.676, 7.413], [3.898, 7.023, 11.992], [5.21, 1.019, 7.694], [3.934, 9.737, 12.021], [9.857, 1.47, 24.65], [1.16, 5.269, 18.981], [2.938, 7.668, 19.984], [1.108, 3.863, 22.634], [2.86, 5.28, 23.116], [1.108, 2.617, 24.222], [8.113, 7.862, 24.225], [9.815, 6.339, 19.371], [6.36, 5.281, 23.115], [8.185, 3.701, 20.579], [8.376, 7.521, 13.465], [8.008, 8.785, 20.581], [6.288, 7.718, 20.936], [1.057, 8.919, 20.334], [9.904, 7.779, 20.793], [8.119, 9.111, 22.643], [0.574, 7.725, 18.476], [1.109, 6.39, 22.835], [9.86, 10.526, 23.128], [1.111, 9.112, 22.642], [1.122, 3.786, 20.448], [7.971, 7.24, 19.196], [9.863, 9.158, 24.605], [2.859, 9.16, 24.598], [8.109, 2.615, 24.22], [2.857, 3.913, 24.59], [3.234, 1.09, 17.642], [8.752, 8.867, 15.075], [9.858, 3.911, 24.596], [4.608, 1.142, 22.832], [9.186, 6.242, 17.263], [6.481, 1.22, 17.138], [9.953, 2.549, 20.754], [4.777, 1.872, 19.669], [4.708, 8.724, 20.556], [6.982, 6.7, 17.569], [4.611, 6.394, 22.827], [1.121, 2.351, 18.908], [6.356, 3.912, 24.586], [6.357, 10.269, 21.015], [2.857, 10.528, 23.124], [9.714, 1.119, 19.366], [2.864, 6.718, 24.644], [2.71, 2.519, 20.799], [8.111, 1.138, 22.836], [9.871, 5.067, 21.013], [5.084, 9.585, 18.83], [2.856, 10.188, 20.811], [2.858, 1.472, 24.646], [3.952, 4.405, 18.717], [1.107, 1.14, 22.837], [4.606, 3.868, 22.632], [6.358, 10.529, 23.124], [9.195, 2.257, 17.519], [6.36, 6.718, 24.643], [0.043, 7.924, 15.365], [8.115, 3.863, 22.634], [8.111, 6.391, 22.832], [0.579, 6.634, 16.679], [6.302, 0.657, 19.117], [4.607, 2.618, 24.216], [4.612, 7.864, 24.222], [9.86, 6.716, 24.648], [9.86, 5.278, 23.12], [7.26, 8.02, 16.18], [1.111, 7.863, 24.226], [7.705, 2.006, 19.777], [6.362, 9.16, 24.596], [2.924, 5.071, 20.938], [4.61, 9.116, 22.64], [6.356, 1.471, 24.644], [4.472, 3.666, 20.546], [7.98, 1.18, 16.024], [4.998, 6.757, 18.217], [4.7, 3.418, 16.182], [4.478, 9.27, 16.087], [3.203, 6.127, 18.734], [8.912, 4.116, 16.847], [9.374, 10.406, 16.273], [2.602, 6.414, 16.969], [7.117, 4.891, 16.706], [2.638, 1.153, 19.326], [8.273, 2.921, 15.299], [1.012, 10.408, 19.0], [7.337, 10.506, 14.738], [8.782, 4.471, 18.821], [1.508, 3.678, 9.2], [9.895, 10.289, 20.973], [1.144, 1.666, 15.809], [0.078, 4.607, 16.084], [6.324, 4.516, 20.848], [8.174, 10.114, 19.017]]}, "run_times": ["melt and quench of 2 cells with the learned potential PET-MAD, 64 runs (164 atoms): 2,175 to 7,073 s each on 4 vCPUs (AMD EPYC, Intel Xeon).", "r²SCAN relaxation, 127 runs (164 atoms): 113 to 1,420 s each on 16 vCPUs (AMD EPYC, Intel Xeon).", "HSE06 single point, 4 runs (164 atoms): 481 to 994 s each on 16 vCPUs (AMD EPYC, Intel Xeon)."]}